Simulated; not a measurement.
{"formula": "C6H8Cl2N4O8", "space_group": "P2_1/c", "property": "orbital make-up of the electronic states", "method": {"name": "r²SCAN+rVV10, with Löwdin's projections of the states", "program": "our DFT code", "known_error": "In our tests on 61 crystals, our DFT code and VASP agreed within 0.05 eV on a centre and 1 point on a share nine times in ten, but another choice of orbitals often changes a share by 10 to 60% of itself, and typically moves a centre by 0.1 eV, or by 0.3 for an early metal's d and 0.7 for a metal's p."}, "notes": ["Our DFT code projects the states on free atoms' orbitals, made orthogonal by Löwdin's method, and our own script averages over energy, so counts and shares are approximate.", "A shell's centre is the mean energy of the middle 80% of its filled states, over all its element's atoms, and its marks are the means around their 10% and 90% points. Its count includes its share of the bonds, so a formally empty shell has one too.", "Energies are from the valence-band top, and states are counted down to −12 eV. A shell may have gaps between its marks, so its centre is a mean and needn't be a level. Weight in a distant band can pull a mark far out, and the centre too.", "The shares of the highest filled and the lowest empty state are means over any states that are degenerate with them. Those within 0.3 eV can differ, since a flatter band nearby can outweigh that state.", "The rest of the states lies in shells that aren't named, such as most elements' outer s, or in no orbital, as between the atoms.", "The remaining notes are on the crystal's structure and ground state.", "In a crystal of molecules, the gap in r²SCAN+rVV10 was typically 35 to 45% narrower than by G₀W₀ in our tests."], "caution": "Some of these results are doubtful; see the notes after them.", "values": {"filled_shells": {"C 2p": {"electrons_per_atom": 2.8, "centre_eV": -5.11, "lower_mark_eV": -10.2, "upper_mark_eV": -0.9}, "H 1s": {"electrons_per_atom": 0.6, "centre_eV": -7.71, "lower_mark_eV": -10.9, "upper_mark_eV": -4.9}, "O 2p": {"electrons_per_atom": 4.7, "centre_eV": -3.2, "lower_mark_eV": -7.9, "upper_mark_eV": -0.8}, "N 2p": {"electrons_per_atom": 3.4, "centre_eV": -6.66, "lower_mark_eV": -10.9, "upper_mark_eV": -1.4}, "Cl 3p": {"electrons_per_atom": 1.4, "centre_eV": -7.73, "lower_mark_eV": -8.0, "upper_mark_eV": -5.9}}, "shares_within_0.3_eV_of_the_valence_band_top_percent": {"C 2p": 74, "N 2p": 23, "O 2p": 2, "the rest": 1}, "shares_within_0.3_eV_of_the_conduction_band_bottom_percent": {"C 2p": 49, "N 2p": 44, "O 2p": 1, "the rest": 6}, "shares_of_the_highest_filled_state_percent": {"C 2p": 76, "N 2p": 20, "O 2p": 3, "the rest": 1}, "shares_of_the_lowest_empty_state_percent": {"C 2p": 51, "N 2p": 42, "the rest": 7}}, "structure": {"cell": {"a": 4.94, "b": 13.778, "c": 8.863, "beta": 114.74}, "sites": [["C", "4e", 0.0605, 0.018, 0.4437], ["C", "4e", 0.1146, 0.1148, 0.4173], ["C", "4e", 0.1516, 0.5364, 0.84], ["H", "4e", 0.0787, 0.1814, 0.4702], ["H", "4e", 0.1507, 0.6135, 0.8185], ["H", "4e", 0.2841, 0.1736, 0.2516], ["H", "4e", 0.3085, 0.01, 0.1631], ["O", "4e", 0.2564, 0.7416, 0.4423], ["O", "4e", 0.2918, 0.5736, 0.5009], ["O", "4e", 0.3014, 0.1561, 0.015], ["O", "4e", 0.4262, 0.1854, 0.7887], ["N", "4e", 0.2323, 0.1157, 0.3068], ["N", "4e", 0.2561, 0.025, 0.2611], ["Cl", "4e", 0.4543, 0.6645, 0.5345]], "relaxed_in": "r²SCAN+rVV10", "starting_structure": "a measured one from the Crystallography Open Database"}, "ground_state": {"method": "r²SCAN+rVV10", "program": "our DFT code", "energy_above_hull_meV_per_atom": 771, "magnetic_order": "none"}, "notes_on_the_results": {"notes": ["What a shell has below the lowest energy that is counted, as in the 2s bands of N, O and F, is left out, so its count can be short. That limit may run through a band here, so the marks and centres of C 2p, H 1s and N 2p may depend on it.", "The remaining notes are on the crystal's structure and ground state.", "Its volume ends 6% smaller than in the measured structure from which it began. The calculation leaves out thermal and zero-point expansion."]}, "run_times": {"this_property": ["Our DFT code, r²SCAN+rVV10 single point with density of states (56 atoms, 45 k-points, 336-point k-mesh for the density of states): 86 s on 16 vCPUs (AMD EPYC)."]}}